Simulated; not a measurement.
{"formula": "HfNb3", "space_group": "Cmcm", "property": "optical response and colour of a metal", "method": {"name": "r²SCAN", "program": "dft", "known_error": "In our tests on 21 metals, its reflectance near 633 nm missed the measured one by 4 percentage points in the median, but by 19 to 28 in copper, TiN and AuAl₂, and in an earlier test by 38 in VN."}, "notes": ["The spectrum is that of independent particles, without local fields or spin–orbit coupling. The free electrons' damping isn't calculated, but taken as 0.1 eV. The transitions between bands are smeared by 0.1 eV, and their lifetimes, which would smooth peaks and dips, are left out.", "A reflectance is a flat surface's at normal incidence, and the colour is that of its mirror reflection in daylight. They and ε are means over polarisations. The film is free-standing and has that mean ε, and the sunlight is AM1.5G. The sphere is far smaller than the wavelength, and a value for a range is a mean over photon energy. The dip is the lowest clear local minimum from 390 to 750 nm, and its place is only rough.", "The lowest plasmon is taken as the first energy at which ε₁ rises through zero with an ε₂ under 2, or under 5 if that zero is sharp. The strongest peak of energy loss can lie far higher. Over 8 eV ε₁ often grazes zero, so the plasmon can be many eV wide, and another zero could have counted. Its energy hasn't been tested against measurement."], "values": {"unscreened_plasma_energy_of_free_electrons_eV": 5.25, "least_unscreened_plasma_energy_over_polarisations_eV": 5.05, "polarisation_of_plasmon_and_onset": "none, as they are those of the mean ε", "lowest_plasmon_eV": 13.23, "interband_onset_eV": null, "reflectance_percent": {"450 nm": 49, "550 nm": 51, "633 nm": 64, "650 nm": 66}, "permittivity_at_633_nm": {"ε1": -8.6, "ε2": 14}, "dip_in_reflectance": {"wavelength_nm": 460, "reflectance_percent": 49}, "interband_ε2": {"0.5 eV": 149, "0.75 eV": 83, "1 eV": 49, "1.25 eV": 31, "1.5 eV": 21, "2 eV": 13, "3 eV": 17, "5 eV": 15}, "plasmonic_quality_−ε1/ε2_at_633_nm": 0.64, "colour_CIELAB": {"L*": 78, "a*": 6, "b*": 5, "C*": 8}, "sunlight_absorbed_by_an_opaque_piece_percent": 31, "daylight_through_a_10_nm_film_percent": 30, "width_of_hyperbolic_range_eV": 0.0, "absorption_of_a_small_sphere_in_water_um2_per_um3": {"400 to 700 nm": 16, "700 to 1350 nm": 3.1}, "mean_interband_ε2_from_800_to_2500_nm": 59}, "structure": {"cell": {"a": 6.805, "b": 9.607, "c": 4.655}, "sites": [["Hf", "4c", 0, 0.1143, 0.25], ["Nb", "4c", 0, 0.6308, 0.25], ["Nb", "8g", 0.2281, 0.3762, 0.25]], "relaxed_in": "r²SCAN", "starting_structure": "a calculated one from the Alexandria database"}, "ground_state": {"method": "r²SCAN", "program": "dft", "energy_above_hull_meV_per_atom": 57, "magnetic_order": "none"}, "notes_on_the_results": {"notes": ["The free electrons' plasma energy is 5.25 eV (5.4 along a, 5.0 along b and 5.3 along c). The mean ε₁ first rises through zero at 2.47 eV, but with an ε₂ of 15 that is too damped to count as a plasmon. The lowest zero that is sharp, or has little loss, is the plasmon at 13.23 eV.", "Up to 8 eV, the mean ε₂ of the transitions between bands has a local peak of 17 at 4.6 eV. It is already over 1 at 0.3 eV, the lowest energy that is looked at, so no onset is given. A clear window, in which it stays under 1 just above the plasmon, is looked for only where the plasmon lies under 5 eV.", "At 633 nm, by axis, ε is −5.1 + 16i along a, −11 + 11i along b and −9.7 + 14i along c. Depending on the polarisation, it reflects 57% along a, 69% along b and 65% along c, a contrast of 12 points.", "The absorption of a small sphere of it in water has no strong, clear peak between 0.5 and 5 eV, but rises to 33 μm² per μm³ by 5 eV. The sphere's plasmon needs ε₁ near −3.5 and a small ε₂.", "From 3.18 eV to 4.40 eV, ε₁ is negative for one polarisation and positive for another, and that is the widest of several such stretches. But to count as hyperbolic it has to be larger in size than ε₂ in both, and no such range is 0.05 eV wide. Within that stretch it comes nearest at 3.88 eV, where ε is −0.45 + 16i along a, 0.39 + 14i along b and −0.16 + 16i along c."]}, "run_times": {"this_property": ["r²SCAN single point with independent-particle optics (8 atoms, 420 k-points, 210-point k-mesh for the optics, 152 bands, k·p interpolation between the k-points): 89 s on 4 vCPUs (AMD EPYC)."]}}